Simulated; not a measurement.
{"formula": "K3Pu2ZrSe6", "space_group": "C2/m", "property": "band gap", "method": {"name": "HSE06, without phonons or spin–orbit coupling", "program": "dft", "known_error": "We have no test on such magnets, and in our tests on four magnetic dioxides of actinides HSE06 missed the measured gap by 0.3 eV on average."}, "notes": ["The least direct gap is taken within one spin.", "HSE06's band edges were sought on its k-mesh, at points where the ground state's bands lie at or near their edges, and where its own levels pointed to a narrower gap. So a place that symmetry doesn't fix is usually taken from those bands, and is only rough.", "HSE06 with spin–orbit coupling isn't set up here for magnets.", "Spin–orbit coupling, which is left out, splits a partly filled f shell, and may change this gap markedly.", "Coordinates of k are in the reciprocal axes of the conventional cell.", "The remaining notes are on the crystal's structure and ground state.", "A partly filled 5f shell has several states in r²SCAN, and a calculation can end in one that is up to 0.1 eV per atom above the lowest, with another gap and another ranking of the magnetic orders. In our tests, r²SCAN's volumes for metals with moments on plutonium ran from 6% too small to 10% too large.", "The ground state's moments on plutonium are the spins alone, without the orbital moments that spin–orbit coupling brings. The real moments on plutonium, and their order, may be quite different, and in many such metals they vanish.", "DFT can miss strong correlation in the 5f bands of plutonium, so the real states at the Fermi level may be quite different.", "r²SCAN+rVV10 can give a metal moments that are too large, or that the real one lacks, and can choose the wrong order."], "caution": "The crystal's structure or ground state is in some doubt; see the notes after the results.", "values": {"band_gap_eV": 0.12, "gap_type": "indirect", "valence_top_at": "near k = (0.34, 0, 0.05)", "conduction_bottom_at": "zone-boundary point k = (0, 1, 0)", "least_direct_gap_eV": 0.27, "least_direct_gap_at": "zone-boundary point k = (0, 1, 0)", "band_gap_with_spin_orbit_eV": null}, "structure": {"cell": {"a": 7.198, "b": 12.627, "c": 7.925, "beta": 108.01}, "sites": [["K", "2a", 0, 0, 0], ["K", "4g", 0, 0.3288, 0], ["Pu", "4h", 0, 0.1657, 0.5], ["Zr", "2d", 0, 0.5, 0.5], ["Se", "4i", 0.2545, 0, 0.7093], ["Se", "8j", 0.2255, 0.3437, 0.7072]], "relaxed_in": "r²SCAN+rVV10", "starting_structure": "a calculated one from the Alexandria database"}, "ground_state": {"method": "r²SCAN+rVV10", "program": "dft", "energy_above_hull_meV_per_atom": 9, "band_gap_eV": 0.0, "band_gap_with_spin_orbit_eV": 0.0, "magnetic_order": "ferromagnetic", "kind_of_order_is_decided_in_this_method": false}, "notes_on_the_results": {"notes": ["Both edges belong to the majority spin.", "The remaining notes are on the crystal's structure and ground state.", "The magnetic order is undecided, since the lowest states are too close to rank with confidence."]}, "run_times": {"this_property": ["HSE06 single point with band energies, 2 runs (12 atoms, 45 k-points, spin-polarised): 26 min (bands at 12 k-points) and 35 min (bands at 5 k-points) on 16 vCPUs (Intel Xeon).", "HSE06 single point with band energies (12 atoms, 45 k-points, bands at 12 k-points, spin-polarised): 31 min on 32 vCPUs (Intel Xeon).", "PBEsol+U single point, 2 runs (12 atoms, 8 k-points, spin-polarised): 26 to 62 s each on 4 vCPUs (Intel Xeon).", "PBEsol+U search for the lowest filling of the orbitals (12 atoms, 8 k-points, spin-polarised, light settings): 3.1 min on 4 vCPUs (AMD EPYC).", "Together these used 33 vCPU-hours."]}}